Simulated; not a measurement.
{"formula": "Sc2SiS", "space_group": "Cmcm", "property": "surface energy and work function", "of": {"face": "(0 0 1)", "termination": "Sc2SiS, with Sc2SiS at 1.85 Å beneath it as cut"}, "method": {"name": "r²SCAN on a slab", "program": "dft", "known_error": "In our r²SCAN tests, work functions were 0.2 eV too low on average and up to 0.7 (37 faces of 16 crystals), and five elements' mean surface energies within 21% of measurement; compounds' are untested."}, "notes": ["The surface stress is rough: in our test on one face of a metal, it went from 0.8 to 1.9 N/m with the mesh and the thickness.", "The cut breaks 18.1 Sc–Sc (3.27 to 3.70 Å), 10.3 Sc–S (2.67 Å), 10.3 Sc–Si (2.70 Å) and 2.6 Si–Si (2.50 Å) bonds per nm², for the two new faces together.", "The slab is bare and stoichiometric. A learned potential (PET-OMat) chose its cut and starting positions, from which r²SCAN relaxed it. A reconstruction may have been missed, and no other thickness was tried."], "structure": {"cell": {"a": 3.81, "b": 20.342, "c": 3.697}, "sites": [["Sc", "4c", 0, 0.0663, 0.25], ["Sc", "4c", 0, 0.3228, 0.25], ["Si", "4c", 0, 0.4586, 0.25], ["S", "4c", 0, 0.1918, 0.25]], "relaxed_in": "r²SCAN", "starting_structure": "a calculated one from the Alexandria database", "slab": {"atoms": 24, "thickness_A": 11.1, "surface_cell": {"a": 3.81, "b": 10.35, "gamma": 79.4}}}, "values": {"surface_energy_J_per_m2": 1.27, "work_function_eV": 3.23, "tensile_surface_stress_averaged_over_directions_N_per_m": 1.5, "outer_atoms_move_out_from_slab_middle_A": {"Sc": {"least": -0.35, "greatest": 0.06}, "Si": 0.11, "S": 0.04}}, "ground_state": {"method": "r²SCAN", "program": "dft", "energy_above_hull_meV_per_atom": 0, "magnetic_order": "none"}, "run_times": {"this_property": ["The learned potential PET-OMat, first guess at the structure, which DFT may not use (8 atoms): 7 s on 4 vCPUs (Intel Xeon).", "The learned potential PET-OMat, screening and relaxations of candidate slabs, 3 runs (at most 112 atoms): from 25 s (1 face) to 2.1 min (15 faces) on 16 vCPUs (AMD EPYC), summing to 3.2 min.", "r²SCAN relaxation in a fixed cell (16 atoms, 100 k-points, cell with vacuum, 5 steps): 66 s on 4 vCPUs (Intel Xeon Platinum 8488C).", "r²SCAN relaxation in a fixed cell, 2 runs (24 atoms, 40 k-points, cell with vacuum): 28 s (6 steps) and 29 s (5 steps) on 16 vCPUs (AMD EPYC).", "r²SCAN single point, 2 runs: 52 s (16 atoms, 225 k-points, cell with vacuum) and 76 s (8 atoms, 1,575 k-points) on 4 vCPUs (Intel Xeon).", "r²SCAN single point, 4 runs: from 15 s (8 atoms, 1,620 k-points) to 27 s (24 atoms, 90 k-points, cell with vacuum) on 16 vCPUs (AMD EPYC), summing to 81 s.", "Together these used 1.7 vCPU-hours.", "These runs were for 3 cuts of its faces together."]}}